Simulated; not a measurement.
{"series": "Core levels of the products of the adsorption of the chlorosilanes on bare 4H-SiC(11-20)", "what_changes": "the number of Cl", "about": "These values are gathered from the members' own records, and the series may have further members that aren't given here. A pair of members is compared in the methods that have both. The methods disagree on it if two put it in opposite orders, each by more than any stated margin, and it's otherwise too close to tell if one is within that margin. Signs are counted likewise. A percentage is null where the mean size is within the margin. Agreement between methods doesn't show that they're right.", "quantities": [{"quantity": "Si 2p3/2 binding energy from the clean face's vacuum level, in eV", "methods_and_checks": ["Plane-wave PAW DFT in VASP 6.6.1, as the difference of total energies with and without a core hole, corrected on a surface for the hole's periodic images. Each functional takes the same structure, which r²SCAN+rVV10 in our DFT code relaxed, mostly from a learned potential's proposal. Each element's binding energies are tied to one measured line, so the functionals' agreement on their size shows little, and it's their changes between members that test them. The runs have a frozen core, and on our test molecules r²SCAN's 2p shifts of Al, Si, P and S were on average 6 to 7% larger than all-electron PySCF's, by up to 0.6 eV, and some metals' were off by as large a share or more. A small shift whose initial- and final-state parts nearly cancel can be off by a larger one. A member with unlike atoms of an element gives the sort that its note names. Unless the quantity names an element, that atom can be of another element from one member to the next, as the one that binds comes first. Outside metals each face has its own zero, its vacuum level, so a change of binding energy between faces includes that of their potentials, and spectra wouldn't show it as it stands. Members can differ in their site and coverage, and their own records have the known errors."], "members": [{"member": "SiH4", "note": "2p3/2 of Si in SiH3, bonded to 3 H, and to C of the surface; its sort is unchecked against measurements", "r²SCAN": 106.5, "HSE06": 106.59, "PBEsol": 106.4}, {"member": "SiH2Cl2", "note": "2p3/2 of Si in ClH2Si, bonded to 2 H and Cl, and to C of the surface; its sort is unchecked against measurements", "r²SCAN": 107.22, "HSE06": 107.31, "PBEsol": 107.08}, {"member": "SiCl4", "note": "2p3/2 of Si in Cl3Si, bonded to 3 Cl, and to C of the surface; its own record has a doubt; its sort is unchecked against measurements. Its energy was slow to settle, probably as electrons drifted into a level that the hole pulls down, so every functional's value may include some or all of that transfer.", "r²SCAN": 108.65, "HSE06": 108.76, "PBEsol": 108.44}], "agreement": {"margin": 0.1, "all methods": {"on_each_member's_sign": {"agree": 3, "disagree": 0}, "on_each_pair's_order": {"agree": 3, "disagree": 0}}, "HSE06 against r²SCAN": {"on_each_member's_sign": {"agree": 3, "disagree": 0}, "on_each_pair's_order": {"agree": 3, "disagree": 0}, "mean_difference": 0.0967, "mean_absolute_difference_as_percent_of_the_mean_size": 0.1, "mean_absolute_difference_in_changes_between_members_as_percent_of_their_mean_size": 0.9}, "PBEsol against r²SCAN": {"on_each_member's_sign": {"agree": 3, "disagree": 0}, "on_each_pair's_order": {"agree": 3, "disagree": 0}, "mean_difference": -0.15, "mean_absolute_difference_as_percent_of_the_mean_size": 0.1, "mean_absolute_difference_in_changes_between_members_as_percent_of_their_mean_size": 5.1}}}, {"quantity": "shift of the named atom's line from the free molecule's, in eV", "methods_and_checks": ["Plane-wave PAW DFT in VASP 6.6.1, as the difference of total energies with and without a core hole, corrected on a surface for the hole's periodic images. Each functional takes the same structure, which r²SCAN+rVV10 in our DFT code relaxed, mostly from a learned potential's proposal. Each element's binding energies are tied to one measured line, so the functionals' agreement on their size shows little, and it's their changes between members that test them. The runs have a frozen core, and on our test molecules r²SCAN's 2p shifts of Al, Si, P and S were on average 6 to 7% larger than all-electron PySCF's, by up to 0.6 eV, and some metals' were off by as large a share or more. A small shift whose initial- and final-state parts nearly cancel can be off by a larger one. A member with unlike atoms of an element gives the sort that its note names. Unless the quantity names an element, that atom can be of another element from one member to the next, as the one that binds comes first. Outside metals each face has its own zero, its vacuum level, so a change of binding energy between faces includes that of their potentials, and spectra wouldn't show it as it stands. Members can differ in their site and coverage, and their own records have the known errors."], "members": [{"member": "SiH4", "note": "2p3/2 of Si in SiH3, bonded to 3 H, and to C of the surface; counted from free SiH4's Si bonded to 4 H; its sort is unchecked against measurements", "r²SCAN": -0.6, "HSE06": -0.51, "PBEsol": -0.7}, {"member": "SiH2Cl2", "note": "2p3/2 of Si in ClH2Si, bonded to 2 H and Cl, and to C of the surface; counted from free SiH2Cl2's Si bonded to 2 H and 2 Cl; its sort is unchecked against measurements", "r²SCAN": -1.63, "HSE06": -1.57, "PBEsol": -1.66}, {"member": "SiCl4", "note": "2p3/2 of Si in Cl3Si, bonded to 3 Cl, and to C of the surface; counted from free SiCl4's Si bonded to 4 Cl; its own record has a doubt; its sort is unchecked against measurements. Its energy was slow to settle, probably as electrons drifted into a level that the hole pulls down, so every functional's value may include some or all of that transfer.", "r²SCAN": -1.55, "HSE06": -1.52, "PBEsol": -1.55}], "agreement": {"margin": 0.1, "all methods": {"on_each_member's_sign": {"agree": 3, "disagree": 0}, "on_each_pair's_order": {"agree": 2, "disagree": 0, "too_close_to_tell": 1}}, "HSE06 against r²SCAN": {"on_each_member's_sign": {"agree": 3, "disagree": 0}, "on_each_pair's_order": {"agree": 2, "disagree": 0, "too_close_to_tell": 1}, "mean_difference": 0.06, "mean_absolute_difference_as_percent_of_the_mean_size": 4.8, "mean_absolute_difference_in_changes_between_members_as_percent_of_their_mean_size": 5.8}, "PBEsol against r²SCAN": {"on_each_member's_sign": {"agree": 3, "disagree": 0}, "on_each_pair's_order": {"agree": 2, "disagree": 0, "too_close_to_tell": 1}, "mean_difference": -0.0433, "mean_absolute_difference_as_percent_of_the_mean_size": 3.4, "mean_absolute_difference_in_changes_between_members_as_percent_of_their_mean_size": 9.7}}}, {"quantity": "shift from the substrate's own line, of a surface atom that the species has changed, in eV", "methods_and_checks": ["Plane-wave PAW DFT in VASP 6.6.1, as the difference of total energies with and without a core hole, corrected on a surface for the hole's periodic images. Each functional takes the same structure, which r²SCAN+rVV10 in our DFT code relaxed, mostly from a learned potential's proposal. Each element's binding energies are tied to one measured line, so the functionals' agreement on their size shows little, and it's their changes between members that test them. The runs have a frozen core, and on our test molecules r²SCAN's 2p shifts of Al, Si, P and S were on average 6 to 7% larger than all-electron PySCF's, by up to 0.6 eV, and some metals' were off by as large a share or more. A small shift whose initial- and final-state parts nearly cancel can be off by a larger one. A member with unlike atoms of an element gives the sort that its note names. Unless the quantity names an element, that atom can be of another element from one member to the next, as the one that binds comes first. Outside metals each face has its own zero, its vacuum level, so a change of binding energy between faces includes that of their potentials, and spectra wouldn't show it as it stands. Members can differ in their site and coverage, and their own records have the known errors."], "members": [{"member": "SiH4", "note": "1s of surface C bonded to 3 Si, and to Si of the species; its sort is unchecked against measurements", "r²SCAN": 0.85, "HSE06": 0.87, "PBEsol": 0.79}, {"member": "SiH2Cl2", "note": "2p3/2 of surface Si bonded to 3 C, and to Cl of the species; its sort is unchecked against measurements", "r²SCAN": 0.35, "HSE06": 0.41, "PBEsol": 0.3}, {"member": "SiCl4", "note": "2p3/2 of surface Si bonded to 3 C, and to Cl of the species; its sort is unchecked against measurements", "r²SCAN": 0.31, "HSE06": 0.37, "PBEsol": 0.27}], "agreement": {"margin": 0.1, "all methods": {"on_each_member's_sign": {"agree": 3, "disagree": 0}, "on_each_pair's_order": {"agree": 2, "disagree": 0, "too_close_to_tell": 1}}, "HSE06 against r²SCAN": {"on_each_member's_sign": {"agree": 3, "disagree": 0}, "on_each_pair's_order": {"agree": 2, "disagree": 0, "too_close_to_tell": 1}, "mean_difference": 0.0467, "mean_absolute_difference_as_percent_of_the_mean_size": 9.3, "mean_absolute_difference_in_changes_between_members_as_percent_of_their_mean_size": 7.4}, "PBEsol against r²SCAN": {"on_each_member's_sign": {"agree": 3, "disagree": 0}, "on_each_pair's_order": {"agree": 2, "disagree": 0, "too_close_to_tell": 1}, "mean_difference": -0.05, "mean_absolute_difference_as_percent_of_the_mean_size": 9.9, "mean_absolute_difference_in_changes_between_members_as_percent_of_their_mean_size": 3.7}}}, {"quantity": "Cl 2p3/2 binding energy from the clean face's vacuum level, in eV", "methods_and_checks": ["Plane-wave PAW DFT in VASP 6.6.1, as the difference of total energies with and without a core hole, corrected on a surface for the hole's periodic images. Each functional takes the same structure, which r²SCAN+rVV10 in our DFT code relaxed, mostly from a learned potential's proposal. Each element's binding energies are tied to one measured line, so the functionals' agreement on their size shows little, and it's their changes between members that test them. The runs have a frozen core, and on our test molecules r²SCAN's 2p shifts of Al, Si, P and S were on average 6 to 7% larger than all-electron PySCF's, by up to 0.6 eV, and some metals' were off by as large a share or more. A small shift whose initial- and final-state parts nearly cancel can be off by a larger one. A member with unlike atoms of an element gives the sort that its note names. Unless the quantity names an element, that atom can be of another element from one member to the next, as the one that binds comes first. Outside metals each face has its own zero, its vacuum level, so a change of binding energy between faces includes that of their potentials, and spectra wouldn't show it as it stands. Members can differ in their site and coverage, and their own records have the known errors."], "members": [{"member": "SiH2Cl2", "note": "2p3/2 of Cl, bonded to Si of the surface; its sort is unchecked against measurements", "r²SCAN": 204.26, "HSE06": 204.22, "PBEsol": 204.28}, {"member": "SiCl4", "note": "2p3/2 of Cl in Cl3Si, bonded to Si, and to Si of the surface; its sort is unchecked against measurements", "r²SCAN": 206.1, "HSE06": 206.08, "PBEsol": 206.02}], "agreement": {"margin": 0.1, "all methods": {"on_each_member's_sign": {"agree": 2, "disagree": 0}, "on_each_pair's_order": {"agree": 1, "disagree": 0}}, "HSE06 against r²SCAN": {"on_each_member's_sign": {"agree": 2, "disagree": 0}, "on_each_pair's_order": {"agree": 1, "disagree": 0}, "mean_difference": -0.03, "mean_absolute_difference_as_percent_of_the_mean_size": 0.0, "mean_absolute_difference_in_changes_between_members_as_percent_of_their_mean_size": 1.1}, "PBEsol against r²SCAN": {"on_each_member's_sign": {"agree": 2, "disagree": 0}, "on_each_pair's_order": {"agree": 1, "disagree": 0}, "mean_difference": -0.03, "mean_absolute_difference_as_percent_of_the_mean_size": 0.0, "mean_absolute_difference_in_changes_between_members_as_percent_of_their_mean_size": 5.4}}}]}